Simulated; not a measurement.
{"material": "Tl(0001) on Zr-ended Zr₂SnC(0001) (211 MAX structure)", "family": "metal films on conducting carbides and nitrides", "design": {"metal": "Tl(0001)", "substrate": "Zr2SnC(0001):Zr"}, "interface": "Tl(0001) on Zr-ended Zr₂SnC(0001) (211 MAX structure)", "metal_structure": "hcp", "model": "A clean film on a clean face, at 0 K. It is strained to a common cell with at least six of its atoms to a layer, and never to a smaller one or a multiple of that, even where the two lattices match, so it usually meets the face at many different sites. The work of adhesion is the work to part them, or twice the metal's surface energy if that is less. The contact angle follows from it by the Young–Dupré equation.", "method": "r²SCAN+rVV10 with PAW at 450 eV, in the DFT code. The learned potential PET-MAD searched for the face's reconstruction and the film's placing, and DFT relaxed the lowest that it found, with the ceramic's lower half held and the film's outer layers rigid. There is no dipole correction. Each material's crystal and surface energy, and an insulator's band edges, were calculated once beforehand, and aren't among this design's timed runs.", "check_against_measurements": {"summary": "The work of adhesion was compared with published wetting, mostly read at second hand (Samsonov 1980, Xiao 1996, Nicholas 1998, Frage 2002, and others). Nearly all is of liquid drops, whose works were divided by 0.78, the median ratio of the liquids' measured tensions to the calculated surface energies. Only six pairs on these crystals were scored, too few for a verdict. Changes between Ag, Cu, Co and Ni on TiN were 0.89 J/m² off, against 1.68 for predicting none. The one change of substrate was 2.7 J/m² off, against a single doubtful angle for Co on ZrN, so the least change is supported only for a change of metal. On TiN and TiC, Ag, Cu, Co and Sn came out 0.5 to 1.2 J/m² too high. Pairs that reacted in the laboratory or were disputed were left out, though some are allowed here, such as Co on TiC. The angle was not scored, and the height is unchecked. Those six are all on the rock salt structure. Two that were found later, Cu on Mo₂C and Ag on Ti₂SnC, were missed by 0.1 and 0.2 J/m². The second was calculated to wet fully, so its value is just twice silver's surface energy. The other structures are unchecked, as are films of Sb, Bi and compounds.", "properties": {"work of adhesion": {"bar": "missed, with an error in a change of 1.30 J/m² where at most 0.45 was allowed, on 4 independent changes where 8 were needed", "least_change_taken_as_resolved": "1.5 J/m²"}}}, "warnings": ["This face's ending names its highest atoms, or an ionic crystal's highest cation, which needn't make up its whole outer plane."], "caution": "Some of these results are doubtful; see the notes after them.", "work_of_adhesion_J_per_m2": 0.94, "work_to_part_J_per_m2": 2.65, "work_to_part_before_sides_relax_J_per_m2": 2.78, "work_to_part_by_PET_MAD_J_per_m2": 2.19, "given_back_as_sides_relax_J_per_m2": {"film": 0.13, "ceramic": 0.0}, "contact_angle_degrees": 0, "metal_surface_energy_J_per_m2": 0.47, "ceramic_surface_energy_mean_of_both_faces_J_per_m2": 2.14, "first_layer_above_highest_ceramic_atom_angstrom": 2.52, "first_layer_to_nearest_ceramic_atom": {"Tl–Sn": {"least_angstrom": 7.66, "mean_angstrom": 7.67, "film_atoms": 7, "film_atoms_near_the_least": 7, "near_means_within_angstrom": 0.35}, "Tl–Zr": {"least_angstrom": 3.16, "mean_angstrom": 3.17, "film_atoms": 7, "film_atoms_near_the_least": 7, "near_means_within_angstrom": 0.35}, "Tl–C": {"least_angstrom": 4.21, "mean_angstrom": 4.22, "film_atoms": 7, "film_atoms_near_the_least": 7, "near_means_within_angstrom": 0.35}}, "in_the_top_angstrom_of_a_cell_of_the_bare_face": "1 Zr", "area_angstrom2": 68.7, "film_principal_strains": [-0.0354, -0.0354], "angle_as_laid_between_film_shortest_in_plane_bond_and_face_shortest_repeat_degrees": 21.8, "k_mesh": [3, 3, 1], "crystals": ["Zr₂SnC is indexed in P63/mmc, with a = 3.366 Å, c = 14.620 Å, as DFT relaxed it. It started from the Materials Project's entry mp-4613, which PET-MAD relaxed first."], "structure_relaxed_by_PET_MAD": {"cell_angstrom": [[1.683, -8.744, 0.0], [8.414, -2.915, 0.0], [0.0, 0.0, 34.505]], "elements": ["Sn", "Sn", "Sn", "Sn", "Sn", "Sn", "Sn", "Zr", "Zr", "Zr", "Zr", "Zr", "Zr", "Zr", "C", "C", "C", "C", "C", "C", "C", "Zr", "Zr", "Zr", "Zr", "Zr", "Zr", "Zr", "Sn", "Sn", "Sn", "Sn", "Sn", "Sn", "Sn", "Zr", "Zr", "Zr", "Zr", "Zr", "Zr", "Zr", "C", "C", "C", "C", "C", "C", "C", "Zr", "Zr", "Zr", "Zr", "Zr", "Zr", "Zr", "Tl", "Tl", "Tl", "Tl", "Tl", "Tl", "Tl", "Tl", "Tl", "Tl", "Tl", "Tl", "Tl", "Tl", "Tl", "Tl", "Tl", "Tl", "Tl", "Tl", "Tl", "Tl", "Tl", "Tl", "Tl", "Tl", "Tl", "Tl"], "positions_angstrom": [[5.048, -6.799, 5.5], [1.682, -6.799, 5.5], [3.365, -3.885, 5.5], [8.414, -6.799, 5.5], [1.682, -0.97, 5.5], [6.731, -3.885, 5.5], [6.731, -9.714, 5.5], [6.731, -7.773, 8.073], [3.366, -7.773, 8.073], [5.048, -4.858, 8.073], [1.683, -4.858, 8.073], [3.366, -1.944, 8.073], [8.414, -4.858, 8.073], [8.414, -10.687, 8.073], [8.414, -8.744, 9.316], [5.048, -8.744, 9.316], [6.731, -5.829, 9.316], [3.365, -5.829, 9.316], [5.048, -2.914, 9.316], [1.683, -2.914, 9.316], [8.414, -2.914, 9.316], [5.048, -6.801, 10.563], [1.683, -6.801, 10.563], [3.366, -3.886, 10.563], [8.414, -6.801, 10.563], [1.683, -0.972, 10.563], [6.731, -3.886, 10.563], [6.731, -9.715, 10.563], [6.74, -7.778, 12.984], [3.374, -7.778, 12.984], [5.056, -4.863, 12.984], [1.69, -4.863, 12.984], [3.373, -1.948, 12.984], [8.421, -4.864, 12.984], [8.421, -10.693, 12.984], [5.05, -6.794, 15.41], [1.682, -6.794, 15.41], [3.367, -3.879, 15.41], [8.415, -6.794, 15.412], [1.684, -0.965, 15.411], [6.732, -3.879, 15.411], [6.731, -9.709, 15.411], [8.415, -8.741, 16.662], [5.05, -8.739, 16.663], [6.732, -5.825, 16.663], [3.367, -5.825, 16.66], [5.049, -2.91, 16.661], [1.685, -2.91, 16.663], [8.415, -2.91, 16.662], [6.733, -7.769, 17.888], [3.366, -7.767, 17.886], [5.048, -4.85, 17.886], [1.684, -4.853, 17.885], [3.366, -1.937, 17.89], [8.412, -4.852, 17.886], [8.412, -10.683, 17.889], [6.729, -15.538, 20.425], [5.032, -12.605, 20.423], [3.368, -15.553, 20.418], [3.351, -9.7, 20.427], [10.11, -15.543, 20.434], [6.739, -9.713, 20.447], [8.391, -12.646, 20.434], [8.44, -15.348, 23.217], [6.261, -9.951, 23.433], [5.841, -13.285, 23.324], [5.318, -16.6, 23.182], [3.16, -11.208, 23.229], [11.078, -17.395, 23.267], [8.956, -11.989, 23.369], [6.656, -15.434, 26.246], [4.492, -10.021, 26.246], [4.011, -13.352, 26.246], [1.848, -7.939, 26.246], [9.781, -14.184, 26.246], [7.617, -8.772, 26.246], [7.136, -12.103, 26.246], [7.858, -13.907, 29.005], [5.694, -8.494, 29.005], [5.213, -11.825, 29.005], [4.733, -15.156, 29.005], [2.569, -9.743, 29.005], [10.502, -15.989, 29.005], [8.338, -10.576, 29.005]]}, "structure_relaxed_by_DFT": {"cell_angstrom": [[1.683, -8.744, 0.0], [8.414, -2.915, 0.0], [0.0, 0.0, 34.505]], "elements": ["Sn", "Sn", "Sn", "Sn", "Sn", "Sn", "Sn", "Zr", "Zr", "Zr", "Zr", "Zr", "Zr", "Zr", "C", "C", "C", "C", "C", "C", "C", "Zr", "Zr", "Zr", "Zr", "Zr", "Zr", "Zr", "Sn", "Sn", "Sn", "Sn", "Sn", "Sn", "Sn", "Zr", "Zr", "Zr", "Zr", "Zr", "Zr", "Zr", "C", "C", "C", "C", "C", "C", "C", "Zr", "Zr", "Zr", "Zr", "Zr", "Zr", "Zr", "Tl", "Tl", "Tl", "Tl", "Tl", "Tl", "Tl", "Tl", "Tl", "Tl", "Tl", "Tl", "Tl", "Tl", "Tl", "Tl", "Tl", "Tl", "Tl", "Tl", "Tl", "Tl", "Tl", "Tl", "Tl", "Tl", "Tl", "Tl"], "positions_angstrom": [[5.048, -6.799, 5.5], [1.682, -6.799, 5.5], [3.365, -3.885, 5.5], [8.414, -6.799, 5.5], [1.682, -0.97, 5.5], [6.731, -3.885, 5.5], [6.731, -9.714, 5.5], [6.731, -7.773, 8.073], [3.366, -7.773, 8.073], [5.048, -4.858, 8.073], [1.683, -4.858, 8.073], [3.366, -1.944, 8.073], [8.414, -4.858, 8.073], [8.414, -10.687, 8.073], [8.414, -8.744, 9.316], [5.048, -8.744, 9.316], [6.731, -5.829, 9.316], [3.365, -5.829, 9.316], [5.048, -2.914, 9.316], [1.683, -2.914, 9.316], [8.414, -2.914, 9.316], [5.048, -6.801, 10.563], [1.683, -6.801, 10.563], [3.366, -3.886, 10.563], [8.414, -6.801, 10.563], [1.683, -0.972, 10.563], [6.731, -3.886, 10.563], [6.731, -9.715, 10.563], [6.723, -7.764, 12.972], [3.358, -7.763, 12.972], [5.043, -4.849, 12.972], [1.676, -4.85, 12.972], [3.358, -1.935, 12.971], [8.408, -4.849, 12.972], [8.406, -10.678, 12.971], [5.049, -6.8, 15.396], [1.684, -6.8, 15.394], [3.367, -3.885, 15.392], [8.414, -6.8, 15.392], [1.685, -0.969, 15.394], [6.732, -3.885, 15.392], [6.733, -9.714, 15.392], [8.414, -8.742, 16.646], [5.05, -8.74, 16.647], [6.731, -5.829, 16.648], [3.367, -5.828, 16.647], [5.049, -2.913, 16.643], [1.684, -2.913, 16.647], [8.417, -2.913, 16.647], [6.734, -7.772, 17.876], [3.366, -7.769, 17.881], [5.05, -4.853, 17.875], [1.683, -4.856, 17.872], [3.369, -1.94, 17.869], [8.415, -4.858, 17.871], [8.416, -10.687, 17.871], [6.753, -15.521, 20.4], [5.053, -12.616, 20.389], [3.361, -15.557, 20.391], [3.395, -9.715, 20.396], [10.124, -15.55, 20.419], [6.757, -9.732, 20.39], [8.433, -12.636, 20.395], [8.472, -15.458, 23.202], [6.256, -10.022, 23.379], [5.882, -13.328, 23.269], [5.289, -16.646, 23.112], [3.142, -11.244, 23.194], [11.116, -17.448, 23.253], [8.92, -12.043, 23.349], [6.648, -15.405, 26.18], [4.485, -9.992, 26.18], [4.004, -13.323, 26.18], [1.84, -7.91, 26.18], [9.773, -14.156, 26.18], [7.61, -8.743, 26.18], [7.129, -12.074, 26.18], [7.85, -13.878, 28.938], [5.687, -8.465, 28.938], [5.206, -11.796, 28.938], [4.725, -15.127, 28.938], [2.561, -9.714, 28.938], [10.494, -15.96, 28.938], [8.331, -10.547, 28.938]]}, "work_of_adhesion_is_capped": "The calculated work to part is larger than the metal's own work of cohesion, so the work of adhesion is the latter. The work to part is the interface's, and a margin of under about 0.1 J/m² doesn't settle which would break first.", "notes_on_the_results": {"known_limit": "The work to part is the strained film's, while the metal's surface energy is the unstrained one. The contact angle, the cap on the work of adhesion and any interface energy therefore mix the two, and may be biased where the strain changes the film's area by over 5%, as it does in this cell. The size of that bias wasn't calculated. ", "warnings": ["The first layer's atoms have moved sideways against one another by 1.2 Å in rms, so that layer has turned or rearranged under the rest of the film, and the results are for that structure. In PET-MAD this placing takes 2.19 J/m² to part, against a median of 2.17 for all 16.", "Relaxed from where they part, the two sides would give 2.74 J/m². The work to part is less, since a side lies lower when it's relaxed as it was first made."]}, "run_times": ["search of a film's placings with PET-MAD (84 atoms): 43 s on 16 vCPUs (AMD EPYC).", "r²SCAN+rVV10 relaxation of a slab, 5 runs (28 to 84 atoms): 21 to 162 s each on 16 vCPUs (AMD EPYC, Intel Xeon)."]}